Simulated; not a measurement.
{"formula": "Rb4CoSi2O7", "space_group": "P-1", "property": "effective masses", "method": {"name": "r²SCAN+U without spin–orbit coupling or phonons, as the bare bands' conductivity masses, averaged over each edge's carriers at 300 K", "program": "The DFT code and BoltzTraP2 26.3.1"}, "notes": ["A carrier's mass is the harmonic mean over directions.", "The distance to the next band is the least at one k-point, among the states within 0.1 eV of the edge.", "A density-of-states mass is that of one band with both spins which would hold as many carriers.", "The moments are held in their order, which a real crystal may have lost at 300 K. Another order, even of nearly the same energy, can halve or double a heavy mass.", "Values are capped at 50 mₑ. A heavier mass is only rough, and the interpolation's noise can make it far too light.", "These masses can depend strongly on the U, and with the same U two codes differed by a quarter in one of our tests. Real carriers in such a crystal may hop as small polarons, which are left out.", "Coordinates of k are in the reciprocal axes of the conventional cell.", "The remaining notes are on the crystal's structure and ground state.", "In our tests on oxides, the gap in r²SCAN with a U missed measured ones by 0.5 eV on average, and was about as often too wide as too narrow.", "r²SCAN+U can choose the wrong magnetic order, or give one to a crystal that really has none."], "caution": "Some of these results are doubtful; see the notes after them.", "values": {"electron_mass_mₑ": "over 50", "electron_masses_by_direction_mₑ": {"at 25° from [111]": 43, "at 5° from c": "over 50", "at 14° from [1−10]": "over 50"}, "electron_density_of_states_mass_mₑ": 13, "effective_density_of_conduction_states_at_300_K_per_cm3": 1.2e+21, "conduction_bottom_at": "Γ", "distance_to_the_next_conduction_band_of_its_spin_eV": 0.03, "distance_to_the_conduction_bottom_of_the_other_spin_eV": 0.13, "hole_mass_mₑ": 7.2, "hole_masses_by_direction_mₑ": {"at 12° from [011]": 2.8, "at 13° from the normal to the bc plane": 20, "at 4° from [01−1]": "over 50"}, "hole_density_of_states_mass_mₑ": 6.9, "effective_density_of_valence_states_at_300_K_per_cm3": 4.6e+20, "valence_top_at": "zone-boundary point k = (0, 0, 0.5)", "distance_to_the_next_valence_band_of_its_spin_eV": 1.07, "distance_to_the_valence_top_of_the_other_spin_eV": 0.97}, "structure": {"cell": {"a": 6.336, "b": 7.066, "c": 7.141, "alpha": 113.85, "beta": 100.72, "gamma": 107.23}, "sites": [["Rb", "2i", 0.1824, 0.4273, 0.7806], ["Rb", "2i", 0.4238, 0.9543, 0.7179], ["Co", "1a", 0, 0, 0], ["Si", "2i", 0.2847, 0.4222, 0.2766], ["O", "1h", 0.5, 0.5, 0.5], ["O", "2i", 0.032, 0.2643, 0.2733], ["O", "2i", 0.2933, 0.6433, 0.2613], ["O", "2i", 0.3171, 0.232, 0.0673]], "relaxed_in": "r²SCAN+U (U = 2.3 eV on Co)", "starting_structure": "a calculated one from the Open Quantum Materials Database"}, "ground_state": {"method": "r²SCAN+U", "program": "dft", "energy_above_hull_meV_per_atom": 26, "magnetic_order": "ferromagnetic", "kind_of_order_is_decided_in_this_method": false}, "notes_on_the_results": {"notes": ["Electrons, whose edge lies at Γ: 42.8 mₑ at 25° from [111], 110 at 5° from c and 560 at 14° from [1−10], with a harmonic mean of 88. Their density-of-states mass, that of one band with both spins which would hold as many carriers as all their valleys do, is 13.4 mₑ. At the edge's own wavevector, the next band of its spin lies 0.08 eV higher. Among the states within 0.1 eV of the edge, that vertical distance falls to about 0.03 eV. The other spin's edge lies about 0.13 eV higher.", "Holes, whose edge lies at the zone-boundary point k = (0, 0, 0.5): 2.79 mₑ at 12° from [011], 20.2 at 13° from the normal to the bc plane and 110 at 4° from [01−1], with a harmonic mean of 7.18. Their density-of-states mass, that of one band with both spins which would hold as many carriers as all their valleys do, is 6.94 mₑ. At the edge's own wavevector, the next band of its spin lies 1.22 eV lower. Among the states within 0.1 eV of the edge, that vertical distance falls to about 1.07 eV. The other spin's edge lies about 0.97 eV lower.", "HSE06 puts the conduction bottom in the other spin, so the electrons' masses may differ from these.", "The remaining notes are on the crystal's structure and ground state.", "The magnetic order is undecided, since the lowest states are too close to rank with confidence.", "The gap depends on the order: in r²SCAN+U and on the same k-points, another state, with opposed spins and no net moment, has a gap that is 0.08 eV wider."], "on_the_method": {"known_error": "We have no test on magnets or on bands as narrow as its electrons' and holes', whose masses depend strongly on the functional and the U, and whose real carriers often hop as small polarons."}}, "run_times": {"this_property": ["r²SCAN+U single point with band energies, 5 runs (14 atoms, 180 k-points, spin-polarised): from 46 s (bands at 110 k-points) to 67 s (bands at 320 k-points) on 16 vCPUs (Intel Xeon), summing to 4.3 min.", "BoltzTraP2, band interpolation and Boltzmann transport (14 atoms, 5 bands, 459 irreducible k-points): 6 s on 4 vCPUs (AMD EPYC).", "Together these used 70 vCPU-minutes."]}}